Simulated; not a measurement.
{"formula": "Ca6LaTe8", "space_group": "Fm-3m", "property": "electric field gradients and quadrupole couplings", "method": {"name": "r²SCAN+rVV10", "program": "dft", "known_error": "In our tests on 74 crystals, 83 quadrupole couplings of various elements lay typically 10% from the measured ones, and within 25% four times in five, though small ones can be far off."}, "notes": ["The gradients are for atoms at rest. Vzz is the tensor's principal value of largest size. A coupling is the size of eQVzz/h, for the isotope's tabulated quadrupole moment Q (Stone, IAEA, INDC(NDS)-0833, 2021). A site's number counts its element's sites in the structure's order.", "Spin–orbit coupling is left out, which can move the gradients at and beside Te. In our tests it moved some heavy elements' by next to nothing, and Bi's in Bi₂Se₃ by over half."], "caution": "Some of these results are doubtful; see the notes after them.", "values": {"sites": {"Ca": {"Vzz_1e21_V_per_m2": -0.14, "asymmetry": 0.85, "Vzz_axis": "along ⟨110⟩", "isotope": "43Ca", "quadrupole_coupling_size_MHz": 0.14, "highest_NQR_line_MHz": 0.028}, "La": {"Vzz_1e21_V_per_m2": 0.0}, "Te1": {"Vzz_1e21_V_per_m2": 0.0}, "Te2": {"Vzz_1e21_V_per_m2": 1.03, "asymmetry": 0.0}}}, "structure": {"cell": {"a": 12.673}, "sites": [["Ca", "24d", 0, 0.25, 0.25], ["La", "4a", 0, 0, 0], ["Te", "8c", 0.25, 0.25, 0.25], ["Te", "24e", 0.2534, 0, 0]], "relaxed_in": "r²SCAN+rVV10", "starting_structure": "a calculated one from the Alexandria database"}, "ground_state": {"method": "r²SCAN+rVV10", "program": "dft", "energy_above_hull_meV_per_atom": 103, "magnetic_order": "none"}, "notes_on_the_results": {"notes": ["At Te2, a coarser mesh of k-points may change the gradient by up to a quarter, or by 0.04 × 10²¹ V/m² where it is small.", "Where the asymmetry is near 1, Vzz's sign and axis say little.", "The remaining notes are on the crystal's structure and ground state.", "The ground state's Fermi level lies about 0.3 eV below a gap of about 1.8 eV, with 1 hole between them for every 15 atoms.", "Spin–orbit coupling takes the ground state's density of states at the Fermi level from 0.51 to 0.33 per eV per atom. So large a change may come from a sharp peak, and is then unreliable."]}, "run_times": {"this_property": ["r²SCAN+rVV10 single point with electric field gradients (15 atoms, 7×7×7 k-mesh): 11 s on 16 vCPUs (Intel Xeon).", "r²SCAN+rVV10 single point with electric field gradients (15 atoms, 6×6×6 k-mesh): 35 s on 4 vCPUs (Intel Xeon).", "Together these used 5.3 vCPU-minutes."]}}